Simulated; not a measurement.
{"series": "Core levels of the products of the adsorption of chlorinating gases on Si(100)-(2×1), with one H on each dimer atom", "what_changes": "the gas", "about": "These values are gathered from the members' own records, and the series may have further members that aren't given here. A pair of members is compared in the methods that have both. The methods disagree on it if two put it in opposite orders, each by more than any stated margin, and it's otherwise too close to tell if one is within that margin. Signs are counted likewise. A percentage is null where the mean size is within the margin. Agreement between methods doesn't show that they're right.", "quantities": [{"quantity": "Cl 2p3/2 binding energy from the clean face's vacuum level, in eV", "methods_and_checks": ["Plane-wave PAW DFT in VASP 6.6.1, as the difference of total energies with and without a core hole, corrected on a surface for the hole's periodic images. Each functional takes the same structure, which r²SCAN+rVV10 in our DFT code relaxed, mostly from a learned potential's proposal. Each element's binding energies are tied to one measured line, so the functionals' agreement on their size shows little, and it's their changes between members that test them. The runs have a frozen core, and on our test molecules r²SCAN's 2p shifts of Al, Si, P and S were on average 6 to 7% larger than all-electron PySCF's, by up to 0.6 eV, and some metals' were off by as large a share or more. A small shift whose initial- and final-state parts nearly cancel can be off by a larger one. A member with unlike atoms of an element gives the sort that its note names. Unless the quantity names an element, that atom can be of another element from one member to the next, as the one that binds comes first. Outside metals each face has its own zero, its vacuum level, so a change of binding energy between faces includes that of their potentials, and spectra wouldn't show it as it stands. Members can differ in their site and coverage, and their own records have the known errors."], "members": [{"member": "Cl2", "note": "2p3/2 of Cl, bonded to Si of the surface", "r²SCAN": 203.91, "HSE06": 203.86, "PBEsol": 203.86}, {"member": "SOCl2", "note": "2p3/2 of Cl, bonded to Si of the surface; its sort is unchecked against measurements", "r²SCAN": 203.99, "HSE06": 203.95, "PBEsol": 203.95}], "agreement": {"margin": 0.1, "all methods": {"on_each_member's_sign": {"agree": 2, "disagree": 0}, "on_each_pair's_order": {"agree": 0, "disagree": 0, "too_close_to_tell": 1}}, "HSE06 against r²SCAN": {"on_each_member's_sign": {"agree": 2, "disagree": 0}, "on_each_pair's_order": {"agree": 0, "disagree": 0, "too_close_to_tell": 1}, "mean_difference": -0.045, "mean_absolute_difference_as_percent_of_the_mean_size": 0.0, "mean_absolute_difference_in_changes_between_members_as_percent_of_their_mean_size": null}, "PBEsol against r²SCAN": {"on_each_member's_sign": {"agree": 2, "disagree": 0}, "on_each_pair's_order": {"agree": 0, "disagree": 0, "too_close_to_tell": 1}, "mean_difference": -0.045, "mean_absolute_difference_as_percent_of_the_mean_size": 0.0, "mean_absolute_difference_in_changes_between_members_as_percent_of_their_mean_size": null}}}, {"quantity": "shift of the named atom's line from the free molecule's, in eV", "methods_and_checks": ["Plane-wave PAW DFT in VASP 6.6.1, as the difference of total energies with and without a core hole, corrected on a surface for the hole's periodic images. Each functional takes the same structure, which r²SCAN+rVV10 in our DFT code relaxed, mostly from a learned potential's proposal. Each element's binding energies are tied to one measured line, so the functionals' agreement on their size shows little, and it's their changes between members that test them. The runs have a frozen core, and on our test molecules r²SCAN's 2p shifts of Al, Si, P and S were on average 6 to 7% larger than all-electron PySCF's, by up to 0.6 eV, and some metals' were off by as large a share or more. A small shift whose initial- and final-state parts nearly cancel can be off by a larger one. A member with unlike atoms of an element gives the sort that its note names. Unless the quantity names an element, that atom can be of another element from one member to the next, as the one that binds comes first. Outside metals each face has its own zero, its vacuum level, so a change of binding energy between faces includes that of their potentials, and spectra wouldn't show it as it stands. Members can differ in their site and coverage, and their own records have the known errors."], "members": [{"member": "Cl2", "note": "2p3/2 of Cl, bonded to Si of the surface; counted from free Cl2's Cl bonded to Cl", "r²SCAN": -4.01, "HSE06": -4.04, "PBEsol": -4.05}, {"member": "SOCl2", "note": "2p3/2 of Cl, bonded to Si of the surface; counted from free SOCl2's Cl bonded to S; its sort is unchecked against measurements", "r²SCAN": -2.44, "HSE06": -2.5, "PBEsol": -2.47}], "agreement": {"margin": 0.1, "all methods": {"on_each_member's_sign": {"agree": 2, "disagree": 0}, "on_each_pair's_order": {"agree": 1, "disagree": 0}}, "HSE06 against r²SCAN": {"on_each_member's_sign": {"agree": 2, "disagree": 0}, "on_each_pair's_order": {"agree": 1, "disagree": 0}, "mean_difference": -0.045, "mean_absolute_difference_as_percent_of_the_mean_size": 1.4, "mean_absolute_difference_in_changes_between_members_as_percent_of_their_mean_size": 1.9}, "PBEsol against r²SCAN": {"on_each_member's_sign": {"agree": 2, "disagree": 0}, "on_each_pair's_order": {"agree": 1, "disagree": 0}, "mean_difference": -0.035, "mean_absolute_difference_as_percent_of_the_mean_size": 1.1, "mean_absolute_difference_in_changes_between_members_as_percent_of_their_mean_size": 0.6}}}, {"quantity": "shift from the substrate's own line, of a surface atom that the species has changed, in eV", "methods_and_checks": ["Plane-wave PAW DFT in VASP 6.6.1, as the difference of total energies with and without a core hole, corrected on a surface for the hole's periodic images. Each functional takes the same structure, which r²SCAN+rVV10 in our DFT code relaxed, mostly from a learned potential's proposal. Each element's binding energies are tied to one measured line, so the functionals' agreement on their size shows little, and it's their changes between members that test them. The runs have a frozen core, and on our test molecules r²SCAN's 2p shifts of Al, Si, P and S were on average 6 to 7% larger than all-electron PySCF's, by up to 0.6 eV, and some metals' were off by as large a share or more. A small shift whose initial- and final-state parts nearly cancel can be off by a larger one. A member with unlike atoms of an element gives the sort that its note names. Unless the quantity names an element, that atom can be of another element from one member to the next, as the one that binds comes first. Outside metals each face has its own zero, its vacuum level, so a change of binding energy between faces includes that of their potentials, and spectra wouldn't show it as it stands. Members can differ in their site and coverage, and their own records have the known errors."], "members": [{"member": "Cl2", "note": "2p3/2 of surface Si bonded to H and 2 Si, and to Cl of the species", "r²SCAN": 1.09, "HSE06": 1.07, "PBEsol": 0.94}, {"member": "SOCl2", "note": "2p3/2 of surface Si bonded to H and 2 Si, and to O of the species; its sort is unchecked against measurements", "r²SCAN": 1.11, "HSE06": 1.1, "PBEsol": 0.95}], "agreement": {"margin": 0.1, "all methods": {"on_each_member's_sign": {"agree": 2, "disagree": 0}, "on_each_pair's_order": {"agree": 0, "disagree": 0, "too_close_to_tell": 1}}, "HSE06 against r²SCAN": {"on_each_member's_sign": {"agree": 2, "disagree": 0}, "on_each_pair's_order": {"agree": 0, "disagree": 0, "too_close_to_tell": 1}, "mean_difference": -0.015, "mean_absolute_difference_as_percent_of_the_mean_size": 1.4, "mean_absolute_difference_in_changes_between_members_as_percent_of_their_mean_size": null}, "PBEsol against r²SCAN": {"on_each_member's_sign": {"agree": 2, "disagree": 0}, "on_each_pair's_order": {"agree": 0, "disagree": 0, "too_close_to_tell": 1}, "mean_difference": -0.155, "mean_absolute_difference_as_percent_of_the_mean_size": 14.1, "mean_absolute_difference_in_changes_between_members_as_percent_of_their_mean_size": null}}}]}